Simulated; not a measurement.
{"formula": "Nb6ZnIn", "space_group": "Cmmm", "property": "optical response and colour of a metal", "method": {"name": "r²SCAN", "program": "dft", "known_error": "In our tests on 21 metals, its reflectance near 633 nm missed the measured one by 4 percentage points in the median, but by 19 to 28 in copper, TiN and AuAl₂, and in an earlier test by 38 in VN."}, "notes": ["The spectrum is that of independent particles, without local fields or spin–orbit coupling. The free electrons' damping isn't calculated, but taken as 0.1 eV. The transitions between bands are smeared by 0.1 eV, and their lifetimes, which would smooth peaks and dips, are left out.", "A reflectance is a flat surface's at normal incidence, and the colour is that of its mirror reflection in daylight. They and ε are means over polarisations. The film is free-standing and has that mean ε, and the sunlight is AM1.5G. The sphere is far smaller than the wavelength, and a value for a range is a mean over photon energy. The dip is the lowest clear local minimum from 390 to 750 nm, and its place is only rough.", "The lowest plasmon is taken as the first energy at which ε₁ rises through zero with an ε₂ under 2, or under 5 if that zero is sharp. The strongest peak of energy loss can lie far higher. Over 8 eV ε₁ often grazes zero, so the plasmon can be many eV wide, and another zero could have counted. Its energy hasn't been tested against measurement."], "structure": {"cell": {"a": 7.217, "b": 8.925, "c": 4.433}, "sites": [["Nb", "4e", 0.25, 0.25, 0], ["Nb", "4h", 0.2358, 0, 0.5], ["Nb", "4j", 0, 0.2519, 0.5], ["Zn", "2a", 0, 0, 0], ["In", "2b", 0.5, 0, 0]], "relaxed_in": "r²SCAN", "starting_structure": "a calculated one from the Alexandria database"}, "values": {"unscreened_plasma_energy_of_free_electrons_eV": 4.24, "least_unscreened_plasma_energy_over_polarisations_eV": 3.73, "polarisation_of_plasmon_and_onset": "along a", "lowest_plasmon_eV": 19.11, "interband_onset_eV": null, "reflectance_percent": {"450 nm": 56, "550 nm": 61, "633 nm": 61, "650 nm": 61}, "permittivity_at_633_nm": {"ε1": -0.32, "ε2": 32}, "dip_in_reflectance": {"wavelength_nm": 420, "reflectance_percent": 54}, "interband_ε2": {"0.5 eV": 53, "0.75 eV": 51, "1 eV": 48, "1.25 eV": 43, "1.5 eV": 38, "2 eV": 31, "3 eV": 21, "5 eV": 8.5}, "plasmonic_quality_−ε1/ε2_at_633_nm": 0.01, "colour_CIELAB": {"L*": 82, "a*": -1, "b*": 5, "C*": 5}, "sunlight_absorbed_by_an_opaque_piece_percent": 38, "daylight_through_a_10_nm_film_percent": 15, "width_of_hyperbolic_range_eV": 0.0, "absorption_of_a_small_sphere_in_water_um2_per_um3": {"400 to 700 nm": 11, "700 to 1350 nm": 3.5}, "mean_interband_ε2_from_800_to_2500_nm": 46}, "ground_state": {"method": "r²SCAN", "program": "dft", "energy_above_hull_meV_per_atom": 49, "magnetic_order": "none"}, "notes_on_the_results": {"notes": ["The free electrons' plasma energy is 4.24 eV (5.0 along a, 3.9 along b and 3.7 along c). The plasmon is given for light polarised along a, where the crystal conducts best. That polarisation's ε₁ first rises through zero at 1.16 eV, but with an ε₂ of 39 that is too damped to count as a plasmon. The lowest zero that is sharp, or has little loss, is the plasmon at 19.11 eV.", "For light polarised along a, the ε₂ of the transitions between bands is already over 1 at 0.3 eV, the lowest energy that is looked at, so no onset is given. A clear window, in which it stays under 1 just above the plasmon, is looked for only where the plasmon lies under 5 eV.", "At 633 nm, by axis, ε is −4.0 + 29i along a, 1.7 + 34i along b and 1.3 + 33i along c.", "The absorption of a small sphere of it in water has no strong, clear peak between 0.5 and 5 eV, but rises to 60 μm² per μm³ by 5 eV. The sphere's plasmon needs ε₁ near −3.5 and a small ε₂.", "From 1.41 eV to 2.03 eV, ε₁ is negative for one polarisation and positive for another, and that is the widest of several such stretches. But to count as hyperbolic it has to be larger in size than ε₂ in both, and no such range is 0.05 eV wide. Within that stretch it comes nearest at 1.66 eV, where ε is −4.1 + 35i along a, 4.2 + 36i along b and 1.4 + 34i along c."]}, "run_times": {"this_property": ["r²SCAN single point with independent-particle optics (8 atoms, 448 k-points, 112-point k-mesh for the optics, 126 bands, k·p interpolation between the k-points): 76 s on 4 vCPUs (AMD EPYC)."]}}